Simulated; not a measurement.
{"formula": "CuIBr3", "space_group": "P-1", "property": "band gap", "method": {"name": "HSE06, without phonons or spin–orbit coupling", "program": "dft", "known_error": "In our tests on 44 magnetic insulators of 3d metals, HSE06 missed the measured gap, mostly an edge of absorption, by 0.7 eV on average, and was usually too wide."}, "notes": ["Whether the gap is direct is judged in the zone of the magnetic cell, which is twice as large as the crystal's primitive cell and folds its bands.", "HSE06 can hold up moments and open a false gap in a compound of more than divalent copper that is really a metal.", "HSE06 with spin–orbit coupling isn't set up here for magnets.", "Spin–orbit coupling, which is left out, may change this gap.", "The remaining notes are on the crystal's structure and ground state.", "r²SCAN+rVV10 can choose the wrong magnetic order, or give one to a crystal that really has none."], "values": {"band_gap_eV": 1.15, "gap_type": "indirect", "least_direct_gap_eV": 1.35, "band_gap_with_spin_orbit_eV": null, "sizes_of_the_largest_moments_within_atomic_spheres_μB": {"Cu": 0.54, "Br": 0.15}}, "structure": {"cell": {"a": 6.863, "b": 6.754, "c": 7.25, "alpha": 88.33, "beta": 100.15, "gamma": 103.16}, "sites": [["Cu", "2i", 0.2477, 0.497, 0.4903], ["I", "2i", 0.3216, 0.0761, 1.0245], ["Br", "2i", 0.059, 0.7535, 0.4911], ["Br", "2i", 0.1888, 0.403, 0.0358], ["Br", "2i", 0.4523, 0.2531, 0.5457]], "relaxed_in": "r²SCAN+rVV10", "starting_structure": "a calculated one from the Alexandria database"}, "ground_state": {"method": "r²SCAN+rVV10", "program": "dft", "energy_above_hull_meV_per_atom": 70, "band_gap_eV": 0.29, "band_gap_with_spin_orbit_eV": 0.36, "magnetic_order": "antiferromagnetic"}, "run_times": {"this_property": ["HSE06 single point with band energies, 2 runs (20 atoms, 12 k-points, spin-polarised): 81 s (bands at 7 k-points) and 95 s (bands at 10 k-points) on 32 vCPUs (Intel Xeon)."]}}